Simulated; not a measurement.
{"formula": "Ca2AlTaO6", "space_group": "P2_1/c", "property": "surface energy and band edges", "of": {"face": "(1 0 -1)", "termination": "2 O, with O at 0.75 Å beneath it as cut"}, "method": {"name": "r²SCAN on a slab, with HSE06 for the band edges that are marked so", "program": "dft", "known_error": "In our tests on ten faces, ionisation energies were on average 0.4 eV off in HSE06 and 0.8 in r²SCAN, and up to 1.1 and 1.7 too low (MgO), and seven faces' affinities 0.3 and 0.4 eV off on average, and up to 0.9 and 1.2; the surface energy is untested."}, "notes": ["The band edges are the crystal's own, and leave out the face's states in the gap.", "The cut breaks 14.5 Ca–O (2.35 to 2.60 Å), 4.8 Al–O (1.91 Å) and 4.8 Ta–O (1.98 Å) bonds per nm², besides 4.8 Ca–O (3.04 Å) contacts, for the two new faces together.", "The slab is bare and stoichiometric. A learned potential (PET-OMat) chose its cut and starting positions, from which r²SCAN relaxed it, with its middle held. A reconstruction may have been missed.", "The values leave out spin–orbit coupling.", "The remaining notes are on the crystal's structure and ground state.", "In a wide-gap oxide of Ti, V, Nb, Ta, Mo or W, the gap in r²SCAN is typically 0 to 15% below the measured edge of absorption, by our tests."], "values": {"surface_energy_J_per_m2": 1.62, "ionisation_energy_eV": 6.91, "electron_affinity_eV": 2.15, "ionisation_energy_hse06_eV": 7.64, "electron_affinity_hse06_eV": 1.76, "gap_at_face_eV": 3.85, "filled_surface_states_above_valence_top_eV": 0.91, "tensile_surface_stress_averaged_over_directions_N_per_m": 2.3, "outer_atoms_move_out_from_slab_middle_A": {"O": -0.23}}, "structure": {"cell": {"a": 5.361, "b": 5.423, "c": 9.299, "beta": 125.07}, "sites": [["Ca", "4e", 0.2415, 0.0359, 0.749], ["Al", "2a", 0, 0, 0], ["Ta", "2d", 0.5, 0, 0.5], ["O", "4e", 0.1705, 0.2173, 0.4627], ["O", "4e", 0.2449, 0.709, 0.4621], ["O", "4e", 0.3172, 0.0163, 0.2452]], "relaxed_in": "r²SCAN", "starting_structure": "a calculated one from the Open Quantum Materials Database", "slab": {"atoms": 60, "thickness_A": 16.1, "surface_cell": {"a": 5.42, "b": 7.61, "gamma": 90.0}}}, "ground_state": {"method": "r²SCAN", "program": "dft", "energy_above_hull_meV_per_atom": 0, "magnetic_order": "none"}, "notes_on_the_results": {"notes": ["Another cut of this face gives 1.59 J/m²."]}, "run_times": {"this_property": ["The learned potential PET-OMat, first guess at the structure, which DFT may not use (20 atoms): 10 s on 4 vCPUs (AMD EPYC).", "The learned potential PET-OMat, screening and relaxations of candidate slabs, 3 runs (at most 128 atoms): from 2.5 min (1 face) to 10 min (14 faces) on 16 vCPUs, summing to 16 min.", "r²SCAN single point, 12 runs (cell with vacuum): from 15 s (40 atoms, 9 k-points) to 31 s (60 atoms, 12 k-points) on 16 vCPUs (AMD EPYC), summing to 4.7 min.", "r²SCAN single point, 7 runs: from 12 s (20 atoms, 60 k-points) to 31 s (40 atoms, 6 k-points, cell with vacuum) on 4 vCPUs (AMD EPYC), summing to 2.7 min.", "r²SCAN relaxation in a fixed cell, 10 runs (9 k-points, cell with vacuum): from 19 s (40 atoms, 5 steps) to 43 s (60 atoms, 7 steps) on 16 vCPUs (AMD EPYC), summing to 4.7 min.", "r²SCAN single point with band energies, 5 runs (60 atoms, cell with vacuum): from 58 s (12 k-points, bands at 22 k-points) to 90 s (16 k-points, bands at 38 k-points) on 16 vCPUs (AMD EPYC), summing to 6.0 min.", "r²SCAN single point with band energies, 2 runs (20 atoms, bands at 1 k-point): 9 s (24 k-points) and 9 s (36 k-points) on 4 vCPUs (AMD EPYC).", "HSE06 single point with band energies (20 atoms, 24 k-points, bands at 3 k-points): 17 s on 16 vCPUs (AMD EPYC).", "HSE06 single point, 5 runs (40 atoms, cell with vacuum): from 52 s to 61 s (both of those: 6 k-points) on 16 vCPUs (AMD EPYC), summing to 4.5 min.", "Together these used 9.9 vCPU-hours.", "These runs were for 5 cuts of its faces together."]}}